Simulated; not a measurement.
{"series": "Core levels after adsorption of SiCl4 on NHx-ended silicon nitride", "what_changes": "its form and face", "about": "These values are gathered from the members' own records, and the series may have further members that aren't given here. A pair of members is compared in the methods that have both. The methods disagree on it if two put it in opposite orders, each by more than any stated margin, and it's otherwise too close to tell if one is within that margin. Signs are counted likewise. A percentage is null where the mean size is within the margin. Agreement between methods doesn't show that they're right.", "quantities": [{"quantity": "Si 2p3/2 binding energy from the clean face's vacuum level, in eV", "methods_and_checks": ["Plane-wave PAW DFT in VASP 6.6.1, as the difference of total energies with and without a core hole, corrected on a surface for the hole's periodic images. Each functional takes the same structure, which r²SCAN+rVV10 in our DFT code relaxed, mostly from a learned potential's proposal. Each element's binding energies are tied to one measured line, so the functionals' agreement on their size shows little, and it's their changes between members that test them. The runs have a frozen core, and on our test molecules r²SCAN's 2p shifts of Al, Si, P and S were on average 6 to 7% larger than all-electron PySCF's, by up to 0.6 eV, and some metals' were off by as large a share or more. A small shift whose initial- and final-state parts nearly cancel can be off by a larger one. A member with unlike atoms of an element gives the sort that its note names. Unless the quantity names an element, that atom can be of another element from one member to the next, as the one that binds comes first. Outside metals each face has its own zero, its vacuum level, so a change of binding energy between faces includes that of their potentials, and spectra wouldn't show it as it stands. Members can differ in their site and coverage, and their own records have the known errors."], "members": [{"member": "β-Si₃N₄(0001) with 6.0 NH₂ and 6.0 NH per nm²", "note": "2p3/2 of Si in SiCl4, bonded to 4 Cl, and to N of the surface; its own record has a doubt; its sort is unchecked against measurements", "r²SCAN": 107.34, "HSE06": 107.43, "PBEsol": 107.1}, {"member": "β-Si₃N₄(10-10) with 4.5 NH₂ and 4.5 NH per nm²", "note": "2p3/2 of Si in SiCl4, bonded to 4 Cl, and to 2 N of the surface; its sort is unchecked against measurements", "r²SCAN": 106.88, "HSE06": 106.99, "PBEsol": 106.66}, {"member": "amorphous Si₃N₄ with 4.3 NH₂ and 4.3 NH per nm²", "note": "2p3/2 of Si in SiCl4, bonded to 4 Cl, and to N of the surface; its own record has a doubt; its sort is unchecked against measurements", "r²SCAN": 106.78, "HSE06": 106.87, "PBEsol": 106.58}], "agreement": {"margin": 0.1, "all methods": {"on_each_member's_sign": {"agree": 3, "disagree": 0}, "on_each_pair's_order": {"agree": 2, "disagree": 0, "too_close_to_tell": 1}}, "HSE06 against r²SCAN": {"on_each_member's_sign": {"agree": 3, "disagree": 0}, "on_each_pair's_order": {"agree": 2, "disagree": 0, "too_close_to_tell": 1}, "mean_difference": 0.0967, "mean_absolute_difference_as_percent_of_the_mean_size": 0.1, "mean_absolute_difference_in_changes_between_members_as_percent_of_their_mean_size": 3.6}, "PBEsol against r²SCAN": {"on_each_member's_sign": {"agree": 3, "disagree": 0}, "on_each_pair's_order": {"agree": 2, "disagree": 0, "too_close_to_tell": 1}, "mean_difference": -0.22, "mean_absolute_difference_as_percent_of_the_mean_size": 0.2, "mean_absolute_difference_in_changes_between_members_as_percent_of_their_mean_size": 7.1}}}, {"quantity": "shift from free SiCl4's Si bonded to 4 Cl, in eV", "methods_and_checks": ["Plane-wave PAW DFT in VASP 6.6.1, as the difference of total energies with and without a core hole, corrected on a surface for the hole's periodic images. Each functional takes the same structure, which r²SCAN+rVV10 in our DFT code relaxed, mostly from a learned potential's proposal. Each element's binding energies are tied to one measured line, so the functionals' agreement on their size shows little, and it's their changes between members that test them. The runs have a frozen core, and on our test molecules r²SCAN's 2p shifts of Al, Si, P and S were on average 6 to 7% larger than all-electron PySCF's, by up to 0.6 eV, and some metals' were off by as large a share or more. A small shift whose initial- and final-state parts nearly cancel can be off by a larger one. A member with unlike atoms of an element gives the sort that its note names. Unless the quantity names an element, that atom can be of another element from one member to the next, as the one that binds comes first. Outside metals each face has its own zero, its vacuum level, so a change of binding energy between faces includes that of their potentials, and spectra wouldn't show it as it stands. Members can differ in their site and coverage, and their own records have the known errors."], "members": [{"member": "β-Si₃N₄(0001) with 6.0 NH₂ and 6.0 NH per nm²", "note": "2p3/2 of Si in SiCl4, bonded to 4 Cl, and to N of the surface; counted from free SiCl4's Si bonded to 4 Cl; its own record has a doubt; its sort is unchecked against measurements", "r²SCAN": -2.86, "HSE06": -2.85, "PBEsol": -2.89}, {"member": "β-Si₃N₄(10-10) with 4.5 NH₂ and 4.5 NH per nm²", "note": "2p3/2 of Si in SiCl4, bonded to 4 Cl, and to 2 N of the surface; counted from free SiCl4's Si bonded to 4 Cl; its sort is unchecked against measurements", "r²SCAN": -3.32, "HSE06": -3.29, "PBEsol": -3.32}, {"member": "amorphous Si₃N₄ with 4.3 NH₂ and 4.3 NH per nm²", "note": "2p3/2 of Si in SiCl4, bonded to 4 Cl, and to N of the surface; counted from free SiCl4's Si bonded to 4 Cl; its own record has a doubt; its sort is unchecked against measurements", "r²SCAN": -3.41, "HSE06": -3.41, "PBEsol": -3.4}], "agreement": {"margin": 0.1, "all methods": {"on_each_member's_sign": {"agree": 3, "disagree": 0}, "on_each_pair's_order": {"agree": 2, "disagree": 0, "too_close_to_tell": 1}}, "HSE06 against r²SCAN": {"on_each_member's_sign": {"agree": 3, "disagree": 0}, "on_each_pair's_order": {"agree": 2, "disagree": 0, "too_close_to_tell": 1}, "mean_difference": 0.0133, "mean_absolute_difference_as_percent_of_the_mean_size": 0.4, "mean_absolute_difference_in_changes_between_members_as_percent_of_their_mean_size": 5.5}, "PBEsol against r²SCAN": {"on_each_member's_sign": {"agree": 3, "disagree": 0}, "on_each_pair's_order": {"agree": 2, "disagree": 0, "too_close_to_tell": 1}, "mean_difference": -0.00667, "mean_absolute_difference_as_percent_of_the_mean_size": 0.4, "mean_absolute_difference_in_changes_between_members_as_percent_of_their_mean_size": 7.3}}}, {"quantity": "Cl 2p3/2 binding energy from the clean face's vacuum level, in eV", "methods_and_checks": ["Plane-wave PAW DFT in VASP 6.6.1, as the difference of total energies with and without a core hole, corrected on a surface for the hole's periodic images. Each functional takes the same structure, which r²SCAN+rVV10 in our DFT code relaxed, mostly from a learned potential's proposal. Each element's binding energies are tied to one measured line, so the functionals' agreement on their size shows little, and it's their changes between members that test them. The runs have a frozen core, and on our test molecules r²SCAN's 2p shifts of Al, Si, P and S were on average 6 to 7% larger than all-electron PySCF's, by up to 0.6 eV, and some metals' were off by as large a share or more. A small shift whose initial- and final-state parts nearly cancel can be off by a larger one. A member with unlike atoms of an element gives the sort that its note names. Unless the quantity names an element, that atom can be of another element from one member to the next, as the one that binds comes first. Outside metals each face has its own zero, its vacuum level, so a change of binding energy between faces includes that of their potentials, and spectra wouldn't show it as it stands. Members can differ in their site and coverage, and their own records have the known errors."], "members": [{"member": "β-Si₃N₄(0001) with 6.0 NH₂ and 6.0 NH per nm²", "note": "2p3/2 of Cl in SiCl4, bonded to Si; the mean of 2 at 202.67 and 2 at 203.61 in r²SCAN; its own record has a doubt; its sort is unchecked against measurements", "r²SCAN": 203.14, "HSE06": 203.11, "PBEsol": 203.15}, {"member": "β-Si₃N₄(10-10) with 4.5 NH₂ and 4.5 NH per nm²", "note": "2p3/2 of Cl in SiCl4, bonded to Si; its sort is unchecked against measurements", "r²SCAN": 202.45, "HSE06": 202.42, "PBEsol": 202.49}, {"member": "amorphous Si₃N₄ with 4.3 NH₂ and 4.3 NH per nm²", "note": "2p3/2 of Cl in SiCl4, bonded to Si; the mean of 2 at 201.97 and 2 at 203.30 in r²SCAN; its own record has a doubt; its sort is unchecked against measurements", "r²SCAN": 202.64, "HSE06": 202.6, "PBEsol": 202.67}], "agreement": {"margin": 0.1, "all methods": {"on_each_member's_sign": {"agree": 3, "disagree": 0}, "on_each_pair's_order": {"agree": 3, "disagree": 0}}, "HSE06 against r²SCAN": {"on_each_member's_sign": {"agree": 3, "disagree": 0}, "on_each_pair's_order": {"agree": 3, "disagree": 0}, "mean_difference": -0.0333, "mean_absolute_difference_as_percent_of_the_mean_size": 0.0, "mean_absolute_difference_in_changes_between_members_as_percent_of_their_mean_size": 1.4}, "PBEsol against r²SCAN": {"on_each_member's_sign": {"agree": 3, "disagree": 0}, "on_each_pair's_order": {"agree": 3, "disagree": 0}, "mean_difference": 0.0267, "mean_absolute_difference_as_percent_of_the_mean_size": 0.0, "mean_absolute_difference_in_changes_between_members_as_percent_of_their_mean_size": 4.3}}}, {"quantity": "shift from free SiCl4's Cl bonded to Si, in eV", "methods_and_checks": ["Plane-wave PAW DFT in VASP 6.6.1, as the difference of total energies with and without a core hole, corrected on a surface for the hole's periodic images. Each functional takes the same structure, which r²SCAN+rVV10 in our DFT code relaxed, mostly from a learned potential's proposal. Each element's binding energies are tied to one measured line, so the functionals' agreement on their size shows little, and it's their changes between members that test them. The runs have a frozen core, and on our test molecules r²SCAN's 2p shifts of Al, Si, P and S were on average 6 to 7% larger than all-electron PySCF's, by up to 0.6 eV, and some metals' were off by as large a share or more. A small shift whose initial- and final-state parts nearly cancel can be off by a larger one. A member with unlike atoms of an element gives the sort that its note names. Unless the quantity names an element, that atom can be of another element from one member to the next, as the one that binds comes first. Outside metals each face has its own zero, its vacuum level, so a change of binding energy between faces includes that of their potentials, and spectra wouldn't show it as it stands. Members can differ in their site and coverage, and their own records have the known errors."], "members": [{"member": "β-Si₃N₄(0001) with 6.0 NH₂ and 6.0 NH per nm²", "note": "2p3/2 of Cl in SiCl4, bonded to Si; the mean of 2 at -4.05 and 2 at -3.11 in r²SCAN; counted from free SiCl4's Cl bonded to Si; its own record has a doubt; its sort is unchecked against measurements", "r²SCAN": -3.58, "HSE06": -3.61, "PBEsol": -3.54}, {"member": "β-Si₃N₄(10-10) with 4.5 NH₂ and 4.5 NH per nm²", "note": "2p3/2 of Cl in SiCl4, bonded to Si; counted from free SiCl4's Cl bonded to Si; its sort is unchecked against measurements", "r²SCAN": -4.27, "HSE06": -4.3, "PBEsol": -4.21}, {"member": "amorphous Si₃N₄ with 4.3 NH₂ and 4.3 NH per nm²", "note": "2p3/2 of Cl in SiCl4, bonded to Si; the mean of 2 at -4.74 and 2 at -3.42 in r²SCAN; counted from free SiCl4's Cl bonded to Si; its own record has a doubt; its sort is unchecked against measurements", "r²SCAN": -4.08, "HSE06": -4.12, "PBEsol": -4.02}], "agreement": {"margin": 0.1, "all methods": {"on_each_member's_sign": {"agree": 3, "disagree": 0}, "on_each_pair's_order": {"agree": 3, "disagree": 0}}, "HSE06 against r²SCAN": {"on_each_member's_sign": {"agree": 3, "disagree": 0}, "on_each_pair's_order": {"agree": 3, "disagree": 0}, "mean_difference": -0.0333, "mean_absolute_difference_as_percent_of_the_mean_size": 0.8, "mean_absolute_difference_in_changes_between_members_as_percent_of_their_mean_size": 1.4}, "PBEsol against r²SCAN": {"on_each_member's_sign": {"agree": 3, "disagree": 0}, "on_each_pair's_order": {"agree": 3, "disagree": 0}, "mean_difference": 0.0533, "mean_absolute_difference_as_percent_of_the_mean_size": 1.3, "mean_absolute_difference_in_changes_between_members_as_percent_of_their_mean_size": 2.9}}}, {"quantity": "shift from the substrate's own line, of a surface atom that the species has changed, in eV", "methods_and_checks": ["Plane-wave PAW DFT in VASP 6.6.1, as the difference of total energies with and without a core hole, corrected on a surface for the hole's periodic images. Each functional takes the same structure, which r²SCAN+rVV10 in our DFT code relaxed, mostly from a learned potential's proposal. Each element's binding energies are tied to one measured line, so the functionals' agreement on their size shows little, and it's their changes between members that test them. The runs have a frozen core, and on our test molecules r²SCAN's 2p shifts of Al, Si, P and S were on average 6 to 7% larger than all-electron PySCF's, by up to 0.6 eV, and some metals' were off by as large a share or more. A small shift whose initial- and final-state parts nearly cancel can be off by a larger one. A member with unlike atoms of an element gives the sort that its note names. Unless the quantity names an element, that atom can be of another element from one member to the next, as the one that binds comes first. Outside metals each face has its own zero, its vacuum level, so a change of binding energy between faces includes that of their potentials, and spectra wouldn't show it as it stands. Members can differ in their site and coverage, and their own records have the known errors."], "members": [{"member": "β-Si₃N₄(0001) with 6.0 NH₂ and 6.0 NH per nm²", "note": "1s of surface N bonded to 2 H and Si, and to Si of the species; its own record has a doubt; its sort is unchecked against measurements", "r²SCAN": 2.99, "HSE06": 3.02, "PBEsol": 2.79}, {"member": "β-Si₃N₄(10-10) with 4.5 NH₂ and 4.5 NH per nm²", "note": "1s of surface N bonded to 2 H and Si, and to Si of the species; its sort is unchecked against measurements", "r²SCAN": 2.0, "HSE06": 2.0, "PBEsol": 1.84}, {"member": "amorphous Si₃N₄ with 4.3 NH₂ and 4.3 NH per nm²", "note": "1s of surface N bonded to H and Si, and to Si of the species; its own record has a doubt; its sort is unchecked against measurements", "r²SCAN": 0.64, "HSE06": 0.62, "PBEsol": 0.58}], "agreement": {"margin": 0.1, "all methods": {"on_each_member's_sign": {"agree": 3, "disagree": 0}, "on_each_pair's_order": {"agree": 3, "disagree": 0}}, "HSE06 against r²SCAN": {"on_each_member's_sign": {"agree": 3, "disagree": 0}, "on_each_pair's_order": {"agree": 3, "disagree": 0}, "mean_difference": 0.00333, "mean_absolute_difference_as_percent_of_the_mean_size": 0.9, "mean_absolute_difference_in_changes_between_members_as_percent_of_their_mean_size": 2.1}, "PBEsol against r²SCAN": {"on_each_member's_sign": {"agree": 3, "disagree": 0}, "on_each_pair's_order": {"agree": 3, "disagree": 0}, "mean_difference": -0.14, "mean_absolute_difference_as_percent_of_the_mean_size": 7.5, "mean_absolute_difference_in_changes_between_members_as_percent_of_their_mean_size": 6.0}}}]}